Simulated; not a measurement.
{"formula": "Pd12Au3Ge", "space_group": "P4/mmm", "property": "orbital make-up of the electronic states", "method": {"name": "r²SCAN, with Löwdin's projections of the states", "program": "our DFT code", "known_error": "In our tests on 61 crystals, our DFT code and VASP agreed within 0.05 eV on a centre and 1 point on a share nine times in ten, but another choice of orbitals often changes a share by 10 to 60% of itself, and typically moves a centre by 0.1 eV, or by 0.3 for an early metal's d and 0.7 for a metal's p."}, "notes": ["Our DFT code projects the states on free atoms' orbitals, made orthogonal by Löwdin's method, and our own script averages over energy, so counts and shares are approximate.", "A shell's centre is the mean energy of the middle 80% of its filled states, over all its element's atoms, and its marks are the means around their 10% and 90% points. Its count includes its share of the bonds, so a formally empty shell has one too.", "Energies are from the Fermi level, and states are counted down to −12 eV, or −17 for Ge 4s and Ge 4p. A shell may have gaps between its marks, so its centre is a mean and needn't be a level. Weight in a distant band can pull a mark far out, and the centre too.", "Densities of states are of both spins, and are converged to about 5%, except beside narrow peaks and in dips. Those at the Fermi level are averaged over about 0.1 eV, so beside a steep edge they take in its tail.", "The rest of the states lies in shells that aren't named, such as most elements' outer s, or in no orbital, as between the atoms. Most metals' empty p shells aren't projected on, so their neighbours' counts and shares take in part of that weight.", "These states are calculated without spin–orbit coupling, which would split Au 5d."], "caution": "The crystal's structure or ground state is in some doubt; see the notes after the results.", "values": {"filled_shells": {"Pd 4d": {"electrons_per_atom": 9.3, "centre_eV": -2.42, "lower_mark_eV": -4.8, "upper_mark_eV": -0.5}, "Au 5d": {"electrons_per_atom": 9.7, "centre_eV": -4.01, "lower_mark_eV": -5.3, "upper_mark_eV": -1.2}, "Ge 4s": {"electrons_per_atom": 1.5, "centre_eV": -9.07, "lower_mark_eV": -10.4, "upper_mark_eV": -1.9}, "Ge 4p": {"electrons_per_atom": 2.5, "centre_eV": -4.46, "lower_mark_eV": -6.0, "upper_mark_eV": -1.5}}, "states_at_the_fermi_level_per_eV_per_atom": 0.96, "mean_states_per_eV_per_atom_in_ranges_from_the_fermi_level": {"−1.5 to 0 eV": 1.71, "−0.3 to 0 eV": 1.28, "0 to 0.3 eV": 0.73, "0 to 1.5 eV": 0.36}, "shares_at_the_fermi_level_percent": {"Pd 4d": 85, "Au 5d": 4, "Ge 4p": 2, "Ge 4s": 1, "the rest": 9}, "states_at_the_fermi_level_per_eV_per_atom_of_its_element": {"Pd 4d": 1.09, "Au 5d": 0.18, "Ge 4s": 0.14, "Ge 4p": 0.27}}, "structure": {"cell": {"a": 3.992, "c": 15.402}, "sites": [["Pd", "1a", 0, 0, 0], ["Pd", "1b", 0, 0, 0.5], ["Pd", "2g", 0, 0, 0.2543], ["Pd", "4i", 0, 0.5, 0.1272], ["Pd", "4i", 0, 0.5, 0.3832], ["Au", "1c", 0.5, 0.5, 0], ["Au", "2h", 0.5, 0.5, 0.2545], ["Ge", "1d", 0.5, 0.5, 0.5]], "relaxed_in": "r²SCAN", "starting_structure": "a calculated one from the Alexandria database"}, "ground_state": {"method": "r²SCAN", "program": "our DFT code", "energy_above_hull_meV_per_atom": 27, "magnetic_order": "ferromagnetic", "kind_of_order_is_decided_in_this_method": false}, "notes_on_the_results": {"notes": ["Within 1.5 eV of the Fermi level the density of states, per eV and atom and averaged over about 0.1 eV, is highest (2.11) at −1.40 eV. Within 1.5 eV of the Fermi level it is lowest (0.21) at +0.50 eV.", "The remaining notes are on the crystal's structure and ground state.", "The magnetic order is undecided, since a rougher run with opposed spins, which are slight within the atomic spheres, ended near or below parallel spins and wasn't followed up. DFT often gives a metal weak moments that the real one lacks, so this one's may not be real."]}, "run_times": {"this_property": ["Our DFT code, r²SCAN single point with density of states, 3 runs (16 atoms, 1,445-point k-mesh for the density of states, spin-polarised): from 79 s (243 k-points) to 3.0 min (784 k-points) on 16 vCPUs (AMD EPYC), summing to 5.9 min."]}}